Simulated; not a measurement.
{"series": "Permittivity and gap: rutile TiO₂ with n times 1 Zn for Ti and 2 Sb for Ti, in the lowest arrangement found, stress-free", "what_changes": "the share", "about": "These values are gathered from the members' own records, and the series may have further members that aren't given here. A pair of members is compared in the methods that have both. The methods disagree on it if two put it in opposite orders, each by more than any stated margin, and it's otherwise too close to tell if one is within that margin. Signs are counted likewise. A percentage is null where the mean size is within the margin. Agreement between methods doesn't show that they're right.", "quantities": [{"quantity": "1000 over the mean static permittivity"}, {"quantity": "the permittivity between fields of ±1 MV/cm along the most polarisable axis", "methods_and_checks": [{"for": ["n = 0"], "about": "DFT in VASP at 0 K, in small ordered cells, from structures that the learned potential PET-MAD proposed. Each functional has its own relaxations. Of the checks against measurements that bear on such cells, r²SCAN+rVV10 passed none and missed 1, as the members' records say."}, {"for": ["n = 1 in 16 formula units, Ti₁₃ZnSb₂O₃₂", "n = 1 in 8 formula units, Ti₅ZnSb₂O₁₆", "n = 2 in 12 formula units, Ti₆Zn₂Sb₄O₂₄", "n = 4 in 12 formula units, Zn₄Sb₈O₂₄"], "about": "DFT in VASP at 0 K, in small ordered cells, from structures that the learned potential PET-MAD proposed. Each functional has its own relaxations. Of the checks against measurements that bear on such cells, r²SCAN+rVV10 passed none and missed 1, as the members' records say. A doped cell is one arrangement in one shape of cell, either of which can decide the sign of a change."}], "members": [{"member": "n = 0", "note": "Its own record lists a doubt.", "PBEsol": 415.0}, {"member": "n = 1 in 16 formula units, Ti₁₃ZnSb₂O₃₂", "note": "Its own record lists a doubt.", "PBEsol": 294.0}, {"member": "n = 1 in 8 formula units, Ti₅ZnSb₂O₁₆", "note": "As the cell repeats, its added Sb and Zn atoms form an endless network of sites under 4.7 Å apart. Its own record lists a doubt.", "PBEsol": 121.0}, {"member": "n = 2 in 12 formula units, Ti₆Zn₂Sb₄O₂₄", "note": "As the cell repeats, its added Sb and Zn atoms form an endless network of sites under 4.7 Å apart.", "PBEsol": 43.9}, {"member": "n = 4 in 12 formula units, Zn₄Sb₈O₂₄", "note": "As the cell repeats, its added Sb and Zn atoms form an endless network of sites under 4.7 Å apart. Its own record lists a doubt.", "PBEsol": 14.3}], "agreement": {"margin": 8.2, "all methods": {"on_each_member's_sign": {"agree": 5, "disagree": 0}, "on_each_pair's_order": {"agree": 10, "disagree": 0}}}}, {"quantity": "the gap, in eV", "methods_and_checks": [{"for": ["n = 0"], "about": "DFT in VASP at 0 K, in small ordered cells, from structures that the learned potential PET-MAD proposed. Each functional has its own relaxations, but for the hybrids and any G₀W₀, which are on the r²SCAN+rVV10 structures. Of the checks against measurements that bear on such cells, HSE06 passed 1 and missed none, as the members' records say."}, {"for": ["n = 1 in 16 formula units, Ti₁₃ZnSb₂O₃₂", "n = 1 in 8 formula units, Ti₅ZnSb₂O₁₆", "n = 2 in 12 formula units, Ti₆Zn₂Sb₄O₂₄", "n = 4 in 12 formula units, Zn₄Sb₈O₂₄"], "about": "DFT in VASP at 0 K, in small ordered cells, from structures that the learned potential PET-MAD proposed. Each functional has its own relaxations, but for the hybrids and any G₀W₀, which are on the r²SCAN+rVV10 structures. Of the checks against measurements that bear on such cells, HSE06 passed 1 and missed none, as the members' records say. A doped cell is one arrangement in one shape of cell, either of which can decide the sign of a change."}], "members": [{"member": "n = 0", "note": "Its own record lists a doubt.", "PBEsol": 1.87, "HSE06": 3.4, "dielectric-dependent hybrid": 3.0, "G₀W₀": 3.56}, {"member": "n = 1 in 16 formula units, Ti₁₃ZnSb₂O₃₂", "note": "Its own record lists a doubt.", "PBEsol": 1.91, "HSE06": 3.44, "dielectric-dependent hybrid": 3.17}, {"member": "n = 1 in 8 formula units, Ti₅ZnSb₂O₁₆", "note": "As the cell repeats, its added Sb and Zn atoms form an endless network of sites under 4.7 Å apart. Its own record lists a doubt.", "PBEsol": 1.94, "HSE06": 3.66, "dielectric-dependent hybrid": 3.55}, {"member": "n = 2 in 12 formula units, Ti₆Zn₂Sb₄O₂₄", "note": "As the cell repeats, its added Sb and Zn atoms form an endless network of sites under 4.7 Å apart.", "PBEsol": 1.61, "HSE06": 3.34, "dielectric-dependent hybrid": 3.34}, {"member": "n = 4 in 12 formula units, Zn₄Sb₈O₂₄", "note": "As the cell repeats, its added Sb and Zn atoms form an endless network of sites under 4.7 Å apart. Its own record lists a doubt.", "PBEsol": 0.79, "HSE06": 2.8, "dielectric-dependent hybrid": 3.14}], "agreement": {"margin": 0.02, "all methods": {"on_each_member's_sign": {"agree": 5, "disagree": 0}, "on_each_pair's_order": {"agree": 6, "disagree": 3, "too_close_to_tell": 1}}}}]}